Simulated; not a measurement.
{"material": "amorphous Fe₈₃B₁₂P₅", "nominal_atomic_percent": {"B": 12.0, "Fe": 83.0, "P": 5.0}, "how_its_cells_were_made": "The learned potential PET-OMat-S 1.0 cooled 4 melts of about 100 atoms (starting temperature 2300 to 2700 K) at 64 to 73 K/ps, with its pressure corrected to DFT's, to 45% of their starting temperature, and then to 300 K in a few ps. VASP, in r²SCAN at one k-point, with collinear spin from a ferromagnetic start, then relaxed each glass's atoms and volume at 0 K. So fast a quench leaves more disorder than a real glass has, and the composition may really crystallise or unmix.", "cell": "Number 1 of 4. One cell's values scatter about the glass's.", "atoms_in_the_cell": {"B": 13, "Fe": 86, "P": 5}, "structure": {"method": "A learned potential's quench, relaxed in r²SCAN by VASP.", "cubic_cell_side_angstrom": 10.53, "positions_angstrom": {"B": [[9.37, 0.18, 0.14], [5.34, 5.07, 6.84], [0.48, 3.14, 2.39], [7.32, 2.95, 7.61], [5.35, 5.35, 9.86], [7.8, 10.53, 6.45], [4.5, 6.2, 4.23], [8.38, 7.84, 0.76], [9.41, 7.82, 5.26], [1.32, 5.39, 5.77], [0.42, 7.11, 2.31], [6.83, 0.13, 1.6], [9.29, 2.71, 2.47]], "Fe": [[3.74, 8.15, 8.08], [6.22, 8.55, 1.44], [2.56, 6.72, 4.44], [1.64, 0.21, 4.39], [9.86, 0.18, 5.69], [8.43, 0.85, 3.5], [1.93, 8.67, 3.02], [10.13, 9.19, 3.52], [4.72, 7.06, 6.12], [4.3, 8.43, 3.97], [8.82, 7.36, 2.67], [8.22, 1.61, 1.14], [3.65, 2.58, 7.59], [9.98, 3.51, 0.37], [6.25, 1.9, 2.44], [1.7, 0.75, 6.96], [6.27, 9.87, 3.37], [9.32, 3.53, 8.05], [0.96, 7.18, 9.12], [10.11, 6.41, 6.74], [2.08, 7.15, 0.91], [5.8, 3.11, 6.1], [3.49, 4.85, 5.86], [2.24, 2.23, 3.18], [1.74, 2.65, 0.69], [4.38, 7.19, 10.31], [2.59, 9.15, 10.12], [3.9, 0.04, 7.77], [3.56, 3.44, 9.71], [10.36, 2.22, 4.24], [1.62, 4.98, 10.08], [7.73, 2.4, 9.54], [8.0, 9.25, 4.8], [8.29, 2.06, 6.1], [9.89, 6.34, 0.61], [7.8, 3.34, 4.09], [4.04, 0.32, 3.45], [0.69, 0.47, 10.02], [7.4, 7.41, 6.28], [5.59, 9.45, 5.92], [6.41, 6.09, 1.05], [1.11, 2.55, 8.75], [3.5, 4.47, 3.43], [8.55, 9.65, 1.72], [5.16, 9.5, 9.5], [5.64, 4.32, 2.62], [0.78, 8.69, 5.59], [2.97, 1.04, 9.73], [9.37, 8.85, 7.14], [4.03, 2.39, 1.49], [0.02, 1.01, 1.87], [5.31, 1.56, 9.69], [3.71, 5.61, 8.34], [7.62, 4.86, 6.84], [0.2, 8.88, 0.97], [9.97, 4.22, 5.67], [3.06, 9.24, 5.88], [6.36, 1.08, 4.92], [6.1, 5.18, 4.92], [7.88, 3.97, 1.45], [5.68, 3.8, 8.43], [6.0, 6.46, 8.16], [7.66, 4.97, 9.67], [6.39, 7.39, 3.9], [2.09, 7.0, 6.84], [1.27, 9.29, 8.1], [9.25, 8.93, 9.62], [1.46, 4.69, 7.7], [8.5, 5.95, 4.86], [6.87, 7.69, 9.88], [2.3, 0.24, 1.58], [1.28, 4.31, 4.08], [9.12, 0.63, 8.24], [1.44, 5.06, 1.91], [4.84, 0.13, 1.05], [9.71, 4.77, 2.91], [1.95, 2.97, 5.86], [4.17, 6.71, 2.31], [7.12, 9.18, 7.98], [8.6, 6.91, 8.49], [3.92, 1.26, 5.65], [3.79, 4.99, 0.85], [6.26, 1.08, 7.53], [5.88, 3.58, 0.32], [0.25, 6.6, 4.31], [7.3, 10.49, 10.09]], "P": [[10.1, 5.28, 9.08], [7.5, 5.52, 2.99], [4.65, 2.58, 3.92], [3.79, 8.8, 1.6], [10.48, 2.18, 6.7]]}}, "density": {"method": "The volume that VASP's r²SCAN gave after the learned potential's quench.", "known_error": "Against 31 measured amorphous metals it was 3% high on average, and its root-mean-square error in a change was 9%.", "g_per_cm3": 7.25}}